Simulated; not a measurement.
{"formula": "ScSiSe3", "space_group": "R-3", "property": "self-trapping of a carrier as a small polaron", "of": {"carrier": "electron"}, "method": {"name": "r²SCAN+rVV10 supercell at one k-point, searched from several distortions in PBEsol, with the carrier's self-interaction avoided by taking its energy from an orbital of the distorted, neutral cell and its forces from a run with a twentieth of it", "program": "VASP 6.6.1, with our DFT code for the permittivities", "known_error": "In 34 cases in oxides and halides, of which only three were free holes, it agreed with measurement on whether a carrier traps itself."}, "notes": ["A starting distortion around a single atom was calculated for Sc and Si, and for no other element.", "The remaining notes are on the crystal's structure and ground state.", "The gap in r²SCAN+rVV10 is typically 20 to 30% too narrow, by our tests."], "values": {"trapping_energy_eV": 0.0}, "structure": {"cell": {"a": 6.492, "c": 19.977}, "sites": [["Sc", "6c", 0, 0, 0.1664], ["Si", "6c", 0, 0, 0.4437], ["Se", "18f", -0.0004, 0.34, 0.5857]], "relaxed_in": "r²SCAN+rVV10", "starting_structure": "a guess, made by putting other elements into another crystal's structure, and relaxing or resizing it with learned potentials"}, "ground_state": {"method": "r²SCAN+rVV10", "program": "our DFT code", "energy_above_hull_meV_per_atom": 0, "magnetic_order": "none"}, "notes_on_the_results": {"notes": ["The supercell has 50 atoms, and its images lie 10.0 Å apart. In that cell, at one mean-value k-point, away from Γ, VASP relaxed three starting distortions with PBEsol, in which none bound the electron, and then the likeliest of them with r²SCAN+rVV10. In r²SCAN+rVV10, at that k-point, the undistorted cell's lowest empty orbital is 75% on Sc, 14% on Se and 11% on Si, counting only what lies within spheres about the atoms, which would miss much of it if it is s-like.", "No self-trapped electron was found. From the likeliest starting structure it spread too far to count as localised in both functionals, even when the forces that it exerts on the atoms were artificially increased. So the trapping energy is given as 0. A large polaron, wider than the cell, isn't ruled out."]}, "run_times": {"this_property": ["Our DFT code, r²SCAN single point, 2 runs (10 atoms): 7 s (50 k-points) and 13 s (196 k-points) on 4 vCPUs (AMD EPYC).", "Our DFT code, r²SCAN single point with band energies, 3 runs (10 atoms, 50 k-points): from 10 s (bands at 15 k-points) to 16 s (bands at 65 k-points) on 4 vCPUs (AMD EPYC), summing to 41 s.", "Our DFT code, r²SCAN DFPT Γ-point phonons, permittivity and Born charges with their ground state (10 atoms, 81 k-points, further k-points of its own for the field's response): 57 s on 16 vCPUs (AMD EPYC)."]}}